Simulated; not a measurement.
{"formula": "SrSe", "space_group": "Fm-3m", "property": "the electronic and static permittivities, Born charges and optical vibrations at Γ", "method": {"name": "the dielectric response, starting from the crystal as relaxed in HSEsol", "program": "our DFT code", "run_in": "HSEsol", "as_run": ["Our DFT code calculated the response to a field and the vibrations at Γ by perturbation theory in HSEsol, for the relaxed crystal."], "by_quantity": ["birefringence: HSEsol, of the electrons alone, at long wavelengths; in size", "refractive index: HSEsol, of the electrons alone, at long wavelengths"], "in_general": "Perturbation theory gives the electronic permittivity and, except in most magnets, the Born charges. Where it can't take the ground state's functional, another stands in. Harmonic vibrations give the ions' part. Against measurements, r²SCAN's electronic permittivity was typically 5% off (HSE06's 2%), at worst 31% high or 66% low, and the top frequency 3%. Across 120 crystals, r²SCAN's static permittivity was typically 4% off below 20, and 21% above. Our DFT code gives the electrons' response and force constants. A repeat uses VASP. Our own scripts take slopes where runs give only forces or Berry phases, impose symmetry and sum rules, find the modes, and apply Gonze and Lee's formulas."}, "notes": ["Our DFT code calculated the response to a field and the vibrations at Γ by perturbation theory in HSEsol, for the relaxed crystal."], "structure": {"cell": {"a": 6.204}, "sites": [["Sr", "4a", 0, 0, 0], ["Se", "4b", 0.5, 0.5, 0.5]], "relaxed_in": "HSEsol", "starting_structure": "a measured one from the Crystallography Open Database"}, "values": {"electronic_permittivity": 4.76, "static_permittivity": 10.3, "refractive_index": 2.182, "birefringence": 0, "lowest_optical_vibration_at_Γ_in_cm⁻¹": 140, "highest_vibration_at_Γ_without_the_longitudinal_shift_in_cm⁻¹": 140, "highest_vibration_at_Γ_with_the_longitudinal_shift_in_cm⁻¹": 206}, "notes_on_the_results": {"notes": ["Electronic permittivity ε∞, with the ions held: 4.76. Well below the gap and above the vibrations, the mean gives a refractive index of 2.182.", "Born charges in e, as means over directions: Sr +2.34, Se −2.34.", "Static permittivity, with the ions free and the cell held: 10.3. The ions' part comes from the vibration at 140 cm⁻¹, whose kinetic energy is 53% Se and 47% Sr.", "Optical vibrations at Γ, without the longitudinal shift, in cm⁻¹: 140* (×3). Those marked * are infrared-active. With the field that a long polar wave brings, the highest frequency in any direction is 206 cm⁻¹."]}, "run_times": {"this_calculation": ["Our DFT code, HSEsol DFPT Γ-point phonons with their ground state (2 atoms, 6×6×6 k-mesh): 26 s on 16 vCPUs (Intel Xeon).", "Our DFT code, HSEsol single point (2 atoms, 4×4×4 k-mesh): 7 s on 16 vCPUs (Intel Xeon).", "Our DFT code, HSEsol DFPT permittivity and Born charges with their ground state (2 atoms, 4×4×4 k-mesh, 6×6×6 k-mesh for the field's response in a reduced basis, 3×3×3 k-mesh for the exact exchange in that response): 29 s on 16 vCPUs (Intel Xeon).", "Together these used 17 vCPU-minutes."]}}